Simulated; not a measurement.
{"formula": "BaBiO3", "space_group": "P2_1/c", "property": "point defect", "of": {"defect": "Ba vacancy"}, "method": {"name": "r²SCAN supercell at one k-point, searched from several starting structures in PBEsol, corrected for its size, and set against HSE06's band edges", "program": "VASP 6.6.1, with our DFT code for the band edges and the permittivity, and pydefect 0.10.1 for the correction", "known_error": "This sort of defect wasn't checked systematically, but donors' levels deeper than 0.1 eV were 0.4 eV from measured ones on average, and anion vacancies' 0.6 eV; formation energies were 0.5 eV off for Schottky and Frenkel pairs, nearly all in halides, and a like calculation of neutral oxygen vacancies was 0.8 eV off."}, "notes": ["Charges from +2 to −2 were calculated, in a supercell of 80 atoms whose images lie 12.3 Å apart. There, at one mean-value k-point, away from Γ, VASP relaxed 13 defect structures with PBEsol, and then, with r²SCAN, the best at each charge that the defect held. A relaxation stops, often at its first step in the second functional, once it is predicted to gain under 4 meV more in the first or 8 meV in the second, and that gain is counted. One that runs out of steps may have up to 50 meV left. The size correction (after Kumagai and Oba) uses a static permittivity of 31 to 39 by axis.", "Two or more of the vacancy's holes can bond the anions around it in many ways, and the search began from few of those. In our tests on cations' vacancies a wider one lowered some states by over 1 eV, and changed the stable charges of 25 of 38, mostly by adding a positive one low in the gap. So at the charges that hold that many holes the energy may be too high, and a stable charge or a level may be missing or wrong. Whether a charge more positive than −1 is stable isn't known, since that turns on an energy that this method can't give.", "O₂ is taken as no richer than at 1000 K and 1 bar, and all else is at 0 K."], "caution": "Some of these results are doubtful; see the notes after them.", "values": {"host_band_gap_eV": 0.7, "stable_charges": null, "transition_levels": [{"charges": "-1/-2", "above_valence_band_eV": null, "below_conduction_band_eV": null}], "formation_energy_with_fermi_level_at_valence_band_top_eV": {"-1": null, "-2": 2.74}, "formation_energy_with_fermi_level_in_mid_gap_eV": 2.04, "growth_for_these_energies": {"favours_the_defect": "most", "chemical_potentials_from_elements_at_0_K_eV": {"Ba": -4.93}, "in_equilibrium_with": ["O₂ gas at 1000 K and 1 bar", "solid BaBi₂O₄ (structure by analogy)"]}, "opposite_growth": {"chemical_potentials_from_elements_at_0_K_eV": {"Ba": -4.66}, "in_equilibrium_with": ["solid Ba₂Bi₂O₅ from the Materials Project", "solid Ba₃Bi₂O₇ (structure by analogy)"], "adds_to_formation_energy_eV": 0.27}}, "structure": {"cell": {"a": 6.2, "b": 6.154, "c": 10.645, "beta": 125.31}, "sites": [["Ba", "4e", 0.243, 0.0103, 0.7491], ["Bi", "2a", 0, 0, 0], ["Bi", "2d", 0.5, 0, 0.5], ["O", "4e", 0.1871, 0.2455, 0.461], ["O", "4e", 0.2127, 0.7295, 0.4616], ["O", "4e", 0.3103, 0.0071, 0.2395]], "relaxed_in": "r²SCAN", "starting_structure": "a measured one from the Crystallography Open Database"}, "ground_state": {"method": "r²SCAN", "program": "our DFT code", "energy_above_hull_meV_per_atom": 0, "magnetic_order": "none"}, "notes_on_the_results": {"notes": ["Aligned by the mean electrostatic potential, HSE06's valence-band top lies 0.32 eV below r²SCAN's, and its conduction-band bottom 0.09 eV above r²SCAN's, whose gap is 0.29 eV with the supercell's settings. These values leave out spin–orbit coupling, which narrows the ground state's gap by 0.08 eV. Unless it is said below, a deep level stays put while those edges move, so its depth changes by that edge's shift.", "The level (−1/−2) isn't settled: at a charge of −1, its hole might trap itself in so polar a crystal, and no distortion that would trap it was calculated. At a charge of 0 the hole has a wide orbital made of the band's own states, so that hole's energy is counted from the valence-band top, and moves with it from r²SCAN to HSE06.", "At a charge of 0, its 9 nearest O (at first 2.70 to 3.27 Å away) move by 0.1 to 0.4 Å outwards. At a charge of −2, its 9 nearest O (at first 2.70 to 3.27 Å away) move about 0.2 Å outwards.", "At a charge of +2 and 0 at least one starting structure didn't settle, or rearranged the whole cell, and is left out.", "These further numbers aren't settled. By r²SCAN's own states, at +2, 0 and −2, (0/−2) lies 0.15 eV above the valence-band top. A carrier in a wide orbital is counted from its band edge there, and moves with it from r²SCAN to HSE06. The energy of so spread a hole depends on the cell. At its one k-point, the perfect crystal's highest filled level lies 0.05 eV below the valence-band top. With a calculated band mass of 0.68 free-electron masses, a hydrogen-like model would bind the hole at a charge of −1 by roughly 0.032 eV.", "These numbers aren't settled, and are only for information. The charges that came out stable are 0 and −2. With the Fermi level at the valence-band top, the formation energy came out at 2.52 eV at a charge of +2, 2.44 eV at 0 and 2.71 eV or less at −1. A bound isn't a run's energy, but that of the next charge with a weakly bound carrier added. Counted from the valence-band top, the runs put the level (0/−2) at 0.15 eV.", "The remaining notes are on the crystal's structure and ground state.", "In r²SCAN, a gap as narrow as this crystal's is often half the real one, or less."]}, "run_times": {"this_property": ["Our DFT code, r²SCAN single point (20 atoms, 36 k-points): 12 s on 4 vCPUs (AMD EPYC).", "Our DFT code, r²SCAN single point (20 atoms, 108 k-points): 12 s on 16 vCPUs (AMD EPYC).", "Our DFT code, HSE06 single point with band energies (20 atoms, 48 k-points, bands at 7 k-points): 5.0 min on 16 vCPUs (AMD EPYC).", "Our DFT code, r²SCAN single point with band energies (20 atoms, 75 k-points, bands at 4 k-points): 9 s on 16 vCPUs (AMD EPYC).", "Our DFT code, r²SCAN DFPT Γ-point phonons, permittivity and Born charges with their ground state (20 atoms, 72 k-points, 384-point k-mesh for the density and further k-points of its own for the field's response): 4.7 min on 16 vCPUs (AMD EPYC).", "pydefect, finite-size charge corrections, 12 runs: 2 s each on 4 vCPUs (Intel Xeon), summing to 24 s.", "Its runs, timed or not, include those on the perfect crystal, and any on an element, but not those behind its hull of competing phases."]}}